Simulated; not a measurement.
{"formula": "CaAl2S4", "space_group": "Fddd", "property": "band gap under pressure", "method": {"name": "r²SCAN, from cells of slightly less and more volume with the shape and atoms relaxed, at 0 K", "program": "dft", "known_error": "In our tests of r²SCAN on nine mostly stiff crystals without moments, the gap's dE/d ln V was on average 1.0 eV from the measured one and its dE/dP 7 meV per GPa, though a soft crystal's error per GPa can be many times that."}, "notes": ["The remaining notes are on the crystal's structure and ground state.", "The gap in r²SCAN is typically 20 to 30% too narrow, by our tests."], "structure": {"origin_choice": 2, "cell": {"a": 12.084, "b": 20.072, "c": 20.233}, "sites": [["Ca", "8a", 0.125, 0.125, 0.125], ["Ca", "8b", 0.125, 0.125, 0.625], ["Ca", "16g", 0.125, 0.125, 0.3731], ["Al", "32h", 0.0841, 0.3038, 0.2499], ["Al", "32h", 0.1228, 0.2615, 0.7505], ["S", "32h", 0.001, 0.0002, 0.9155], ["S", "32h", 0.0011, 0.2503, 0.6661], ["S", "32h", 0.004, 0.3445, 0.4988], ["S", "32h", 0.0146, 0.079, 0.7509]], "relaxed_in": "r²SCAN", "starting_structure": "a calculated one from the Materials Project"}, "values": {"gap_slope_with_pressure_meV_per_GPa": -43.5, "gap_slope_with_log_volume_eV": 2.02, "least_direct_gap_slope_with_log_volume_eV": 1.74, "hydrostatic_bulk_modulus_GPa": 46.4}, "ground_state": {"method": "r²SCAN", "program": "dft", "energy_above_hull_meV_per_atom": 0, "band_gap_eV": 3.88, "magnetic_order": "none"}, "notes_on_the_results": {"notes": ["With 2% less and more volume (steps of 0.02 in ln V), and the shape and atoms relaxed, the pressure changes by +0.97 and −0.88 GPa, which is a bulk modulus of 46.4 GPa. Each 1% of volume changes a by 0.21%, b by 0.31% and c by 0.48%.", "The r²SCAN gap changes by −42 meV when squeezed and by +38 meV when stretched, so dE/d ln V is 2.02 eV and dE/dP is −43.5 meV per GPa.", "The least direct gap changes by −37 meV when squeezed and by +33 meV when stretched, so its dE/d ln V is 1.74 eV and its dE/dP is −37.5 meV per GPa."]}, "run_times": {"this_property": ["r²SCAN relaxation in a fixed cell, 6 runs (56 atoms, 32 k-points): from 45 s (3 steps) to 80 s (4 steps) on 16 vCPUs, summing to 6.3 min.", "r²SCAN single point with band energies, 3 runs (56 atoms, 2×2×2 k-mesh, bands at 13 k-points): 29 to 44 s each on 16 vCPUs (AMD EPYC), summing to 1.8 min.", "Together these used 2.2 vCPU-hours."]}}